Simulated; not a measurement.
{"formula": "Ca2Pt2Ag", "space_group": "Immm", "property": "surface energy and work function", "of": {"face": "(0 0 1)", "termination": "Ca, with Pt2Ag at 1.69 Å beneath it as cut"}, "method": {"name": "r²SCAN on a slab", "program": "dft", "known_error": "In our r²SCAN tests, work functions were 0.2 eV too low on average and up to 0.7 (37 faces of 16 crystals), and five elements' mean surface energies within 21% of measurement; compounds' are untested."}, "notes": ["The surface stress is rough: in our test on one face of a metal, it went from 0.8 to 1.9 N/m with the mesh and the thickness.", "The cut breaks 15.6 Ca–Ag (3.37 Å), 15.6 Ca–Ca (3.73 Å) and 15.6 Ca–Pt (2.95 Å) bonds per nm², for the two new faces together.", "The slab is bare and stoichiometric. A learned potential (PET-OMat) chose its cut and starting positions, from which r²SCAN relaxed it. A reconstruction may have been missed, and no other thickness was tried.", "The values leave out spin–orbit coupling."], "values": {"surface_energy_J_per_m2": 0.97, "work_function_eV": 2.22, "tensile_surface_stress_averaged_over_directions_N_per_m": 1.7, "outer_atoms_move_out_from_slab_middle_A": {"Ca": -0.18}}, "structure": {"cell": {"a": 4.488, "b": 5.72, "c": 8.403}, "sites": [["Ca", "4i", 0, 0, 0.2989], ["Pt", "4g", 0, 0.271, 0], ["Ag", "2b", 0, 0.5, 0.5]], "relaxed_in": "r²SCAN", "starting_structure": "a calculated one, made by putting other elements into a structure from the Materials Project or the Crystallography Open Database and relaxing it with the learned potential PET-OMat", "slab": {"atoms": 20, "thickness_A": 16.8, "surface_cell": {"a": 4.49, "b": 5.72, "gamma": 90.0}}}, "ground_state": {"method": "r²SCAN", "program": "dft", "energy_above_hull_meV_per_atom": 0, "magnetic_order": "none"}, "run_times": {"this_property": ["The learned potential PET-OMat, first guess at the structure, which DFT may not use (5 atoms): 9 s on 4 vCPUs (AMD EPYC).", "The learned potential PET-OMat, screening and relaxations of candidate slabs, 3 runs (at most 112 atoms): from 36 s (1 face) to 68 s (12 faces) on 16 vCPUs, summing to 2.4 min.", "r²SCAN relaxation in a fixed cell (20 atoms, 63 k-points, cell with vacuum, 4 steps): 20 s on 16 vCPUs (AMD EPYC).", "r²SCAN single point, 3 runs: from 25 s (20 atoms, 130 k-points, cell with vacuum) to 30 s (10 atoms, 1,020 k-points) on 16 vCPUs (AMD EPYC), summing to 81 s.", "r²SCAN single point (5 atoms, 2,080 k-points): 2.3 min on 4 vCPUs (Intel Xeon Platinum 8488C).", "r²SCAN relaxation in a fixed cell, 4 runs (cell with vacuum, 4 steps): from 28 s (15 atoms, 81 k-points) to 74 s (30 atoms, 35 k-points) on 16 vCPUs (AMD EPYC), summing to 3.3 min.", "r²SCAN single point, 5 runs: from 24 s (5 atoms, 2,366 k-points) to 2.0 min (40 atoms, 60 k-points, cell with vacuum) on 16 vCPUs, summing to 4.7 min.", "r²SCAN single point (5 atoms, 1,700 k-points): 44 s on 4 vCPUs (AMD EPYC).", "Together these used 3.5 vCPU-hours.", "These runs were for 5 cuts of its faces together."]}}